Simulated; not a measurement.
{"formula": "LuNbO4", "space_group": "C2/m", "property": "spin–orbit splittings at the band edges", "method": {"name": "r²SCAN with spin–orbit coupling", "program": "dft", "known_error": "In our tests on 11 semiconductors with no atom heavier than tellurium, r²SCAN's split-off energies were typically 5% under the measured ones (in Carrier and Wei, arXiv:cond-mat/0403409), while its gaps are usually too narrow, and its spin splittings have had only one test against measurement (Sakano et al., arXiv:1205.3005)."}, "notes": ["The bands, and so the gap, were made self-consistent with spin–orbit coupling, with no atom moved.", "The crystal has an inversion, which with time reversal keeps every level twofold, so no band's spins are split.", "r²SCAN puts lutetium's filled 4f level too high, so it may form the valence top here or mix into it, where a real crystal's doesn't.", "Coordinates of k are in the reciprocal axes of the conventional cell.", "The remaining notes are on the crystal's structure and ground state.", "In a wide-gap oxide of Ti, V, Nb, Ta, Mo or W, the gap in r²SCAN is typically 0 to 15% below the measured edge of absorption, by our tests."], "values": {"r²SCAN_gap_without_the_coupling_eV": 3.76, "r²SCAN_gap_with_the_coupling_eV": 3.63, "valence_top_at": "near k = (0.33, 0.39, −0.42)", "conduction_bottom_at": "zone-boundary point k = (0, 0, 0.5)", "valence_spin_splitting_meV": 0, "valence_spin_splitting_coefficient_α_eV_Å": 0, "conduction_spin_splitting_meV": 0, "conduction_spin_splitting_coefficient_α_eV_Å": 0}, "structure": {"cell": {"a": 13.281, "b": 3.954, "c": 7.047, "beta": 106.57}, "sites": [["Lu", "4i", 0.1962, 0, 0.2915], ["Nb", "4i", 0.0987, 0, 0.7102], ["O", "4i", 0.0496, 0, 0.3675], ["O", "4i", 0.1332, 0, 0.9779], ["O", "4i", 0.243, 0, 0.6415], ["O", "4i", 0.3753, 0, 0.3069]], "relaxed_in": "r²SCAN", "starting_structure": "a calculated one from the Materials Project"}, "ground_state": {"method": "r²SCAN", "program": "dft", "energy_above_hull_meV_per_atom": 85, "magnetic_order": "none"}, "notes_on_the_results": {"notes": ["Without the coupling, neither edge is a threefold level that lies clear of the other bands, so no split-off energy is given.", "The remaining notes are on the crystal's structure and ground state.", "The crystal lies 85 meV per atom above another structure of this formula, one from the Materials Project in space group C2/c."]}, "run_times": {"this_property": ["r²SCAN+SOC single point with band energies (12 atoms, 72 k-points, with a search for the band edges over many further k-points): 13 s on 16 vCPUs (AMD EPYC)."]}}